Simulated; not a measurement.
{"material": "amorphous SiO₂/largely crystalline HfO₂ with an oxide layer of 50% B and 50% Lu", "family": "dipole layers between amorphous silica and largely crystalline hafnia", "design": {"dopant": "B", "codopant": "Lu", "share": 50}, "added_cations_1e14_per_cm2": {"B": 3.63, "Lu": 3.63}, "method": "Learned potentials made this structure. NEP89 quenched the two films, and PET-MAD relaxed them, and then, with every mass set to 25 u, melted the middle of the stack at 5000 K, held it at 3200 K for 4.5 ps, cooled it to 1400 K in 9 ps and then to 100 K, and relaxed it. r²SCAN at 500 eV (PAW, Γ point, dipole correction) then relaxed it for up to 12 steps, towards 0.12 eV/Å. Atoms tagged 0 stayed where the potentials put them, and those tagged 2 moved as one body. The undoped stacks' and crystalline oxides' values were calculated beforehand in the DFT code, with the same PAW files. A threshold shift is the vacuum step of a blank, which is the same stack with a layer of HfO₂, less this stack's.", "check_against_measurements": "This method missed its check: for six elements, differences between mean shifts were 0.32 V off, where 0.25 was allowed and predicting no change gives 0.44. That supports a large change's direction, and not its size. The other quantities are unchecked. No measured shift was compared for B. No measured shift was compared for Lu.", "limits": "There is no silicon channel, gate metal or fixed charge, and the layer was put at the interface by hand. The potentials have no explicit long-range electrostatics. PET-MAD's energies favour large dipoles more than r²SCAN's do, so it probably exaggerates differences between layers. The slab's free faces can set its gap. The melt's height is fixed by an assumed volume for each oxide, which the added thickness mostly repeats.", "note": "This is one small glass. Its step scatters from glass to glass by 0.6 to 1.2 V, depending on the layer, so only the mean of many is a prediction. A state's shares are as the DFT code divides it among the atoms, and another division would give other shares.", "zero_of_the_shifts": "The blank only adds HfO₂ to HfO₂, which should shift nothing, yet its vacuum step lies 0.26 ± 0.05 V from that of the stack with no layer, for an unknown cause. So the zero of these shifts is unsure by about that much, and those from the blank were mostly more negative than the measured ones. This layer's mean shift is negative from the blank and positive from the stack with no layer, so the calculation doesn't show which way it moves a threshold.", "threshold_shift_of_all_cells_V": {"mean": -0.141, "standard_error": 0.079, "cells": 125, "mean_from_the_stack_with_no_layer": 0.133}, "r2SCAN": {"vacuum_step_hafnia_less_silica_eV": -2.347, "slab_gap_eV": 3.711, "highest_filled_state_shares": {"O": 0.91, "Si": 0.0, "Hf": 0.01, "Lu": 0.06, "B": 0.02}, "lowest_empty_state_shares": {"O": 0.4, "Si": 0.0, "Hf": 0.6, "Lu": 0.0, "B": 0.0}, "threshold_shift_V": 1.431, "largest_force_left_eV_per_angstrom": 0.119, "dopants": {"B": {"effective_coordination_number": 2.92, "oxygen_bond_angstrom": 1.374, "share_of_its_oxygens_on_Si": 0.18, "share_of_its_oxygens_on_Hf": 0.55}, "Lu": {"effective_coordination_number": 4.88, "oxygen_bond_angstrom": 2.178, "share_of_its_oxygens_on_Si": 0.35, "share_of_its_oxygens_on_Hf": 0.59}}, "Si_O_Si_bridges": 44, "oxygens_on_one_Si": 8, "O_O_bonds": 0}, "structure_from_the_learned_potentials": {"cell_angstrom": [10.5, 10.5, 29.0], "elements": "O O O O O O O O O O Si O O Si O Si O Si Si Si O O Si O Si Si O O O O O O O O O Si Si Si Si O O O O Si Si Si Si O O O O O O Si O Si Si Si O Si Si O O O Si O O O O O O O O O Hf O O Hf O O O O Hf Hf O Hf Hf O O O O O O O Hf Hf Hf O O O Hf O O O O Hf O O O O O Hf Hf O O O O Hf O O O Hf Hf O O Hf Hf O O O Hf O Hf O O Hf Hf O Hf O Hf O O O O O O Lu Lu B Lu O B O Lu O B O B O O O O O", "tags": "11111101011001100110110011000111111010000000110010101101010001010100000021221212222211112112111112211221111222121222221121212211222221111121221111111111111111111111", "positions_angstrom": [[0.176, 3.327, 13.132], [4.934, 6.981, 12.919], [9.568, 10.042, 10.979], [1.426, 0.396, 9.842], [10.001, 4.509, 10.876], [8.168, 3.026, 12.129], [4.453, 9.65, 6.834], [1.063, 10.256, 12.604], [8.537, 1.467, 6.386], [9.019, 6.788, 11.076], [4.62, 5.522, 12.239], [7.376, 3.233, 5.073], [0.946, 4.693, 7.075], [6.711, 3.112, 12.832], [5.55, 0.142, 10.622], [6.876, 3.673, 8.996], [5.668, 2.308, 6.598], [5.212, 0.304, 12.185], [1.418, 1.972, 10.286], [7.638, 4.477, 6.114], [7.536, 4.756, 10.002], [6.966, 2.122, 9.521], [7.037, 1.801, 5.858], [3.736, 7.984, 8.894], [2.328, 10.474, 13.572], [10.423, 10.284, 9.61], [4.227, 7.091, 6.487], [0.634, 2.072, 6.666], [2.06, 8.692, 6.968], [9.741, 8.486, 13.044], [3.384, 4.924, 12.997], [4.358, 5.877, 10.644], [9.196, 0.539, 13.642], [10.396, 2.039, 10.936], [2.415, 9.15, 14.517], [10.15, 5.696, 7.098], [8.962, 7.136, 12.68], [1.544, 3.213, 7.404], [5.978, 0.838, 9.245], [6.539, 0.26, 5.481], [0.088, 8.867, 8.8], [5.784, 6.479, 8.463], [7.687, 3.846, 7.612], [4.573, 2.698, 7.724], [6.044, 7.997, 12.328], [4.894, 7.084, 9.686], [0.469, 8.68, 7.218], [9.09, 5.178, 5.973], [5.846, 7.965, 10.698], [5.279, 3.87, 8.638], [5.985, 9.538, 12.878], [10.352, 9.984, 6.442], [2.486, 2.428, 11.366], [9.958, 10.029, 12.585], [9.738, 0.863, 8.573], [9.746, 3.22, 11.805], [5.798, 6.813, 6.856], [9.005, 5.496, 10.097], [4.536, 1.378, 8.68], [9.944, 0.983, 6.972], [3.575, 8.362, 7.304], [7.398, 7.403, 12.924], [6.461, 5.6, 6.027], [1.088, 7.406, 18.361], [6.073, 9.755, 6.698], [5.847, 1.722, 12.653], [9.519, 5.755, 8.592], [6.605, 8.215, 6.546], [3.15, 3.108, 7.063], [6.627, 10.364, 8.113], [1.504, 2.949, 8.992], [10.481, 7.232, 6.701], [4.656, 1.386, 22.11], [2.822, 5.353, 20.286], [1.153, 8.107, 23.499], [1.151, 9.361, 21.916], [6.371, 5.824, 16.296], [6.402, 5.522, 22.399], [3.683, 0.188, 12.678], [1.156, 6.636, 22.112], [6.402, 4.148, 23.869], [8.15, 9.363, 21.916], [9.903, 5.524, 22.399], [4.655, 2.855, 23.501], [2.91, 2.656, 17.179], [1.328, 4.03, 19.8], [8.132, 8.915, 19.827], [9.923, 4.863, 19.992], [8.153, 6.638, 22.109], [4.474, 9.292, 15.571], [2.849, 10.469, 20.308], [1.156, 4.11, 21.919], [3.159, 8.065, 19.462], [8.088, 7.614, 18.177], [2.885, 6.711, 17.947], [1.126, 8.946, 19.781], [2.701, 1.269, 18.643], [2.905, 1.708, 23.927], [2.903, 4.149, 23.878], [1.849, 4.748, 17.805], [9.888, 0.906, 18.396], [9.898, 1.709, 23.926], [2.905, 6.959, 23.927], [6.411, 5.3, 20.228], [6.056, 2.861, 19.438], [7.37, 4.174, 16.142], [6.448, 0.045, 20.26], [6.402, 9.399, 23.875], [8.153, 1.391, 22.101], [4.653, 6.638, 22.108], [9.872, 6.443, 16.029], [9.901, 0.273, 22.4], [4.597, 4.195, 19.835], [6.402, 6.957, 23.926], [9.903, 6.959, 23.925], [4.659, 9.362, 21.914], [4.65, 4.11, 21.918], [2.903, 0.273, 22.399], [1.584, 3.798, 15.579], [4.562, 5.537, 18.323], [1.152, 1.386, 22.116], [4.73, 9.301, 19.766], [4.655, 8.107, 23.499], [9.99, 10.434, 20.243], [2.903, 9.4, 23.868], [8.153, 2.857, 23.495], [6.591, 1.109, 18.41], [3.08, 2.808, 19.916], [8.153, 4.115, 21.913], [6.408, 1.706, 23.924], [8.152, 8.108, 23.5], [9.902, 4.151, 23.871], [6.405, 0.27, 22.399], [8.476, 2.162, 19.132], [2.979, 7.533, 16.191], [6.389, 6.594, 18.184], [7.952, 3.906, 19.813], [7.956, 4.898, 18.072], [1.153, 2.859, 23.504], [6.27, 7.962, 19.94], [2.904, 5.521, 22.404], [9.898, 9.4, 23.872], [9.862, 7.894, 20.042], [7.0, 3.002, 14.432], [6.367, 10.252, 16.504], [4.589, 0.442, 18.43], [5.286, 8.378, 17.643], [9.77, 6.416, 18.141], [7.631, 0.927, 15.224], [9.58, 5.627, 15.034], [2.328, 3.241, 13.224], [9.435, 5.942, 13.678], [2.14, 3.719, 16.804], [1.212, 10.327, 18.218], [0.112, 2.347, 15.016], [6.892, 2.35, 16.845], [3.278, 8.616, 15.428], [2.009, 1.352, 14.382], [5.391, 9.286, 16.579], [9.226, 4.271, 15.376], [0.772, 2.341, 18.88], [5.879, 4.429, 12.4], [9.433, 1.28, 16.402], [8.18, 10.262, 18.329]]}, "structure_after_r2SCAN": {"cell_angstrom": [10.5, 10.5, 29.0], "elements": "O O O O O O O O O O Si O O Si O Si O Si Si Si O O Si O Si Si O O O O O O O O O Si Si Si Si O O O O Si Si Si Si O O O O O O Si O Si Si Si O Si Si O O O Si O O O O O O O O O Hf O O Hf O O O O Hf Hf O Hf Hf O O O O O O O Hf Hf Hf O O O Hf O O O O Hf O O O O O Hf Hf O O O O Hf O O O Hf Hf O O Hf Hf O O O Hf O Hf O O Hf Hf O Hf O Hf O O O O O O Lu Lu B Lu O B O Lu O B O B O O O O O", "tags": "11111101011001100110110011000111111010000000110010101101010001010100000021221212222211112112111112211221111222121222221121212211222221111121221111111111111111111111", "positions_angstrom": [[0.244, 3.286, 13.052], [4.97, 6.889, 12.911], [9.574, 10.023, 10.943], [1.457, 0.366, 9.789], [10.011, 4.482, 10.826], [8.213, 2.965, 12.048], [4.453, 9.65, 6.834], [1.121, 10.123, 12.501], [8.537, 1.467, 6.386], [9.038, 6.783, 11.041], [4.619, 5.463, 12.178], [7.376, 3.233, 5.073], [0.946, 4.693, 7.075], [6.737, 3.053, 12.702], [5.571, 0.077, 10.592], [6.876, 3.673, 8.996], [5.668, 2.308, 6.598], [5.253, 0.208, 12.151], [1.472, 1.933, 10.25], [7.638, 4.477, 6.114], [7.531, 4.76, 10.002], [6.957, 2.124, 9.539], [7.037, 1.801, 5.858], [3.736, 7.984, 8.894], [2.359, 10.333, 13.5], [10.44, 10.284, 9.584], [4.227, 7.091, 6.487], [0.634, 2.072, 6.666], [2.06, 8.692, 6.968], [9.727, 8.461, 13.034], [3.403, 4.863, 12.968], [4.316, 5.864, 10.612], [9.301, 0.541, 13.555], [10.452, 1.995, 10.898], [2.436, 8.982, 14.412], [10.15, 5.696, 7.098], [8.99, 7.092, 12.641], [1.544, 3.213, 7.404], [5.978, 0.838, 9.245], [6.539, 0.26, 5.481], [0.088, 8.867, 8.8], [5.784, 6.479, 8.463], [7.687, 3.846, 7.612], [4.573, 2.698, 7.724], [6.078, 7.907, 12.32], [4.882, 7.072, 9.674], [0.469, 8.68, 7.218], [9.09, 5.178, 5.973], [5.859, 7.908, 10.7], [5.279, 3.87, 8.638], [6.04, 9.46, 12.86], [10.352, 9.984, 6.442], [2.558, 2.345, 11.331], [10.009, 9.972, 12.516], [9.738, 0.863, 8.573], [9.797, 3.186, 11.739], [5.798, 6.813, 6.856], [9.005, 5.483, 10.08], [4.536, 1.378, 8.68], [9.944, 0.983, 6.972], [3.575, 8.362, 7.304], [7.426, 7.31, 12.933], [6.461, 5.6, 6.027], [1.146, 7.291, 18.158], [6.073, 9.755, 6.698], [5.929, 1.609, 12.635], [9.519, 5.755, 8.592], [6.605, 8.215, 6.546], [3.15, 3.108, 7.063], [6.627, 10.364, 8.113], [1.504, 2.949, 8.992], [10.481, 7.232, 6.701], [4.704, 1.2, 21.91], [2.867, 5.184, 20.084], [1.202, 7.921, 23.3], [1.199, 9.175, 21.717], [6.439, 5.74, 16.122], [6.451, 5.337, 22.2], [3.73, 0.099, 12.65], [1.204, 6.45, 21.912], [6.45, 3.962, 23.67], [8.198, 9.177, 21.717], [9.951, 5.338, 22.2], [4.704, 2.67, 23.302], [3.065, 2.561, 17.05], [1.379, 3.842, 19.612], [8.192, 8.765, 19.634], [9.975, 4.696, 19.819], [8.201, 6.453, 21.91], [4.499, 9.187, 15.438], [2.891, 10.303, 20.104], [1.205, 3.924, 21.72], [3.224, 7.895, 19.286], [8.149, 7.469, 18.007], [2.922, 6.529, 17.791], [1.186, 8.799, 19.573], [2.758, 1.112, 18.448], [2.953, 1.522, 23.727], [2.951, 3.963, 23.678], [1.889, 4.589, 17.651], [9.929, 0.749, 18.182], [9.947, 1.523, 23.727], [2.954, 6.774, 23.728], [6.441, 5.127, 20.057], [6.109, 2.704, 19.264], [7.421, 4.088, 15.992], [6.5, -0.116, 20.065], [6.451, 9.214, 23.675], [8.202, 1.205, 21.901], [4.702, 6.452, 21.908], [9.986, 6.303, 15.916], [9.949, 0.087, 22.201], [4.645, 4.026, 19.632], [6.45, 6.771, 23.727], [9.952, 6.773, 23.726], [4.708, 9.176, 21.715], [4.699, 3.925, 21.719], [2.951, 0.088, 22.2], [1.642, 3.608, 15.45], [4.628, 5.387, 18.141], [1.201, 1.2, 21.917], [4.791, 9.143, 19.562], [4.703, 7.921, 23.3], [10.041, 10.276, 20.043], [2.952, 9.214, 23.669], [8.202, 2.671, 23.296], [6.652, 0.973, 18.219], [3.112, 2.63, 19.764], [8.202, 3.929, 21.714], [6.456, 1.52, 23.724], [8.201, 7.922, 23.301], [9.95, 3.965, 23.671], [6.454, 0.085, 22.199], [8.535, 2.002, 18.964], [3.092, 7.354, 16.046], [6.446, 6.472, 18.013], [7.988, 3.742, 19.626], [8.0, 4.772, 17.918], [1.202, 2.673, 23.304], [6.324, 7.804, 19.778], [2.952, 5.335, 22.204], [9.947, 9.214, 23.672], [9.922, 7.738, 19.869], [7.012, 2.997, 14.301], [6.418, 10.148, 16.311], [4.644, 0.307, 18.246], [5.386, 8.289, 17.488], [9.832, 6.266, 18.018], [7.591, 0.866, 15.009], [9.661, 5.511, 14.912], [2.408, 3.141, 13.21], [9.494, 5.862, 13.576], [2.219, 3.56, 16.66], [1.265, 10.182, 18.014], [0.095, 2.19, 14.858], [6.898, 2.257, 16.676], [3.332, 8.46, 15.298], [2.007, 1.185, 14.33], [5.447, 9.183, 16.413], [9.284, 4.157, 15.248], [0.829, 2.193, 18.625], [5.858, 4.326, 12.249], [9.383, 1.182, 16.252], [8.23, 10.104, 18.137]]}, "run_times": ["melt and quench of 2 cells with the learned potential PET-MAD, 64 runs (164 atoms): 3,859 to 5,714 s each on 4 vCPUs (AMD EPYC, Intel Xeon).", "r²SCAN relaxation, 127 runs (164 atoms): 118 to 786 s each on 16 vCPUs (AMD EPYC, Intel Xeon).", "HSE06 single point, 4 runs (164 atoms): 453 to 815 s each on 16 vCPUs (AMD EPYC, Intel Xeon)."]}